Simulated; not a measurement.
{"formula": "SrCuCrTe3", "space_group": "P2_1/m", "property": "refractive index and optical absorption", "method": {"name": "r²SCAN+rVV10 by independent particles, moved to HSE06's gap, without excitons, local fields, phonons or spin–orbit coupling", "program": "dft", "known_error": "In our test on PbTe, whose gap spin–orbit coupling nearly closes, this method falsely made it a solar cell of 28% efficiency."}, "notes": ["Spin–orbit coupling, which is left out, may change the gap and this spectrum.", "HSE06 can open a false gap in a magnetic chalcogenide, pnictide or intermetallic compound of V, Cr, Fe, Co or Ni that is really a metal, or make a real gap far too wide: in one of our tests three times the measured one.", "The onsets share the error of HSE06's gap. In our tests on 44 magnetic insulators of 3d metals, HSE06 missed the measured gap, mostly an edge of absorption, by 0.7 eV on average, and was usually too wide.", "The remaining notes are on the crystal's structure and ground state.", "The ground state's band edges weren't searched for again with spin–orbit coupling, so its gap with that may be too wide. The ground state's two gaps alone don't show whether spin–orbit coupling has inverted the bands.", "r²SCAN+rVV10 can choose the wrong magnetic order, or give one to a crystal that really has none."], "caution": "Some of these results are doubtful; see the notes after them.", "structure": {"cell": {"a": 8.383, "b": 4.172, "c": 9.373, "beta": 103.9}, "sites": [["Sr", "2e", 0.1892, 0.25, 0.2595], ["Cu", "2e", 0.0667, 0.25, 0.5746], ["Cr", "2e", 0.6668, 0.25, 0.1537], ["Te", "2e", 0.1199, 0.25, 0.869], ["Te", "2e", 0.5535, 0.25, 0.8537], ["Te", "2e", 0.748, 0.25, 0.4582]], "relaxed_in": "r²SCAN+rVV10", "starting_structure": "a calculated one from the Open Quantum Materials Database"}, "values": {"refractive_index_at_long_wavelengths": 3.34, "electronic_permittivity": 11.2, "refractive_index_at_589_nm": 3.64, "refractive_index_at_589_nm_by_polarisation": {"at 16° from c": 3.31, "along b": 3.69, "at 30° from a": 3.89}, "birefringence_at_long_wavelengths": 0.341, "birefringence_at_589_nm": 0.584, "abbe_number": null, "onset_of_direct_absorption_at_1_per_μm_eV": 0.73, "onset_above_band_gap_eV": 0.19, "onset_of_direct_absorption_at_10_per_μm_eV": 1.51, "direct_absorption_at_589_nm_per_μm": 26, "efficiency_of_an_ideal_solar_cell_0.5_μm_thick_by_direct_absorption_percent": 13.9}, "ground_state": {"method": "r²SCAN+rVV10", "program": "dft", "energy_above_hull_meV_per_atom": 61, "magnetic_order": "antiferromagnetic"}, "notes_on_the_results": {"notes": ["Spin–orbit coupling takes much of r²SCAN+rVV10's gap, so this spectrum, which lacks it, may be far from the real one.", "Every transition is moved up by 0.39 eV, which makes the least direct gap 0.54 eV, as in HSE06. That is also its band gap.", "The transition across r²SCAN+rVV10's least direct gap is forbidden or nearly so: its Kane energy 2|p|²/m is under 0.01 eV. The first transition at that point whose mean Kane energy is 1 eV or more lies 1.55 eV higher.", "Some polarisation reaches 1 per μm at 0.63 eV, and at 1.25 eV all of them do, a spread of 0.62 eV. The first polarisation lies along b and the last at 27° from c, 90° apart. In between, the strongest absorption falls back to 1.6 per μm, at 1.00 eV.", "Up to 8 eV, the mean ε₂, smoothed by 0.1 eV, has peaks of 8.5 at 2.2 eV and 10 at 4.3 eV.", "Light of 589 nm lies above the direct gap, so the index there is the real part of a complex one, which we haven't tested and which can change fast with the wavelength. The mean index doesn't rise from 656 nm to 486, where it is 3.56 and 3.23, so it has no Abbe number.", "Sunlight (AM1.5G) offers 65.4 mA/cm² above the band gap of 0.54 eV, of which a film 500 nm thick on a mirror, with no reflection at its front, absorbs 55.1. With only the radiative loss of a perfect absorber with that gap, a film's efficiency would be 13.9%. That is as uncertain as the absorption near the edge.", "The shift exceeds the gap that it corrects, so the strength of the absorption near the edge is uncertain. Where that absorption is strong, the index is uncertain too, even at long wavelengths. In a magnet one shift for all transitions is crude, and those within an ion's own shell, which colour many such crystals, are missing. If p, d or f levels of Te form a band edge, spin–orbit coupling mixes them, which can brighten a weak or forbidden transition, though not one that parity forbids, and can shrink the spread between polarisations.", "The remaining notes are on the crystal's structure and ground state.", "Calculated moments can open a gap as narrow as this crystal's in one that is really a metal, as r²SCAN's do in TaSe₂, though a real gap may also be wider."]}, "run_times": {"this_property": ["HSE06 single point with band energies, 3 runs (24 atoms, 15 k-points, spin-polarised): from 73 s (bands at 8 k-points) to 92 s (bands at 7 k-points) on 32 vCPUs (AMD EPYC), summing to 4.2 min.", "PBEsol+U single point, 6 runs (24 atoms, 6 k-points, spin-polarised): 17 to 20 s each on 4 vCPUs (AMD EPYC), summing to 1.9 min.", "PBEsol+U search for the lowest filling of the orbitals (24 atoms, 6 k-points, spin-polarised, light settings): 20 s on 4 vCPUs (AMD EPYC).", "r²SCAN+rVV10 single point with independent-particle optics (24 atoms, 144 k-points, 336 bands, k·p interpolation between the k-points, spin-polarised): 6.1 min on 16 vCPUs (AMD EPYC).", "r²SCAN+rVV10 single point with independent-particle optics (24 atoms, 144 k-points, 1 k-point for the optics, 71 empty bands, spin-polarised): 4.3 min on 16 vCPUs (AMD EPYC).", "Together these used 5.2 vCPU-hours."]}}